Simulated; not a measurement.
{"title": "Pt dissolved in Hf", "series": ["Guests in Hf, on the host's site", "Pt in elemental metals, on the host's site"], "method": "Plane-wave PAW DFT in our DFT code, in a neutral periodic cell of the ideal crystal, of fixed size, at 0 K, with no zero-point energy or spin–orbit coupling. The learned potential PET-MAD-S 1.6 proposed starting structures, and gives none of the values. r²SCAN relaxed them with quicker settings: a 2×2×2 k-mesh, a smearing of 0.2 eV, coarser grids, larger cores for a host's late metals, and plane waves that fade out around 390 eV. r²SCAN's energies are single points at those structures, on a 5×5×5 mesh (interpolated from a coarser one) with that cutoff at 570 eV and a search for lower electronic and magnetic states, and are extrapolated from a smearing of 0.1 eV to none. PBEsol, RPBE and optB86b-vdW gave single points on the coarse mesh, with spin only where r²SCAN has moments and with those structures stretched to each one's own lattice, and take r²SCAN's correction for the mesh.", "definitions": "A solution energy is that of putting one guest atom in the crystal, and is positive where that costs energy. The guest comes from face-centred cubic Pt. A removed host atom joins the host. A relaxation volume is by how much the defect would swell the crystal at a fixed shape (which the bulk modulus also assumes), from the cell's pressure. The strain energy is roughly what that swelling would take off the solution energy, and hasn't been taken off. A route's highest saddle includes the making of any vacancy, and so is its activation energy in equilibrium, along its easiest direction. Routes and sites that aren't listed aren't compared, and may be lower.", "known_errors": "These solution energies haven't been checked against measurements. In metals, solutes' activation energies by vacancies were on average 6% off the measured ones, and their differences 74%. That misses our mark for the differences. In tests, a final mesh 1.6 times as dense moved 9 solution energies by 0.03 eV on average (0.9% of their size, and 0.06 eV at most). Cells of twice the size moved 15 solution energies by 0.05 eV on average (1.4% of their size, and 0.19 eV at most). VASP in our DFT code's place moved 9 solution energies by 0.01 eV on average (0.3% of their size, and 0.03 eV at most).", "host": {"name": "Hf", "structure": "hexagonal close-packed", "space_group": "P6_3/mmc (194)", "r²SCAN lattice constants, Å": [3.199, 3.199, 5.047], "r²SCAN bulk modulus, GPa": 110, "supercell": "96 sites, at least 12.79 Å from their images"}, "sites": {"on the Hf site": {"solution energy, eV": {"r²SCAN": -1.19, "PBEsol": -1.18, "RPBE": -1.12, "optB86b-vdW": -1.22}, "agreement": "r²SCAN, PBEsol, RPBE and optB86b-vdW put it from -1.22 to -1.12 eV, a spread of 8% of r²SCAN's value.", "in r²SCAN": {"guest's nearest atoms' distances, Å": {"Hf": [3.04, 3.05, 3.05, 3.05, 3.06, 3.07, 3.15, 3.15, 3.17, 3.17, 3.2, 3.2]}, "guest's moment, μB": 0.0, "relaxation volume, Å³": -10.6, "those distances in the perfect crystal, Å": {"Hf": [3.13, 3.13, 3.13, 3.13, 3.13, 3.13, 3.2, 3.2, 3.2, 3.2, 3.2, 3.2]}, "guest's distance from the site, Å": 0.03, "largest move of a host atom, Å": 0.08, "strain energy of the fixed cell, eV": 0.02, "atoms around the guest (x y z from it, Å)": "Hf 1.54 -0.89 -2.47; Hf 1.54 -0.88 2.48; Hf -1.58 -0.88 -2.46; Hf -0.02 1.81 -2.46; Hf -1.58 -0.88 2.47; Hf -0.02 1.81 2.47; Hf 1.51 -2.76 0.01; Hf 3.15 0.07 0.01; Hf -1.56 -2.76 0.01; Hf 1.61 2.73 0.01; Hf -3.20 0.08 0.01; Hf -1.66 2.73 0.01"}}}, "compared": {"each route's highest saddle over the guest on its lowest site, eV": {"by vacancies": {"r²SCAN": 3.24, "PBEsol": 3.13, "RPBE": 2.84, "optB86b-vdW": 3.04}}}, "run_times": ["r²SCAN relaxation of the perfect supercell, in our DFT code (96 atoms): 105 s on 16 vCPUs (AMD EPYC).", "r²SCAN single points at the full cutoff, on the fine mesh with a search for lower electronic states, and on the coarse mesh, in our DFT code, 2 runs (96 atoms): 66 to 86 s each on one H100.", "single points in PBEsol, RPBE, optB86b-vdW, in our DFT code, 2 runs (96 atoms): 16 to 17 s each on one H100.", "relaxations of a reference crystal or molecule in each functional, in our DFT code, 4 runs (1 to 2 atoms): 13 to 38 s each on 8 vCPUs (AMD EPYC).", "a search for single sites' forms with the learned potential PET-MAD-S 1.6, which only proposes structures (96 atoms): 77 s on 4 vCPUs (AMD EPYC).", "r²SCAN relaxations of one site, in our DFT code (96 atoms): 316 s on 8 vCPUs (AMD EPYC 9755)."]}